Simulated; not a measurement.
{"formula": "CaMo2B6", "space_group": "Immm", "property": "optical response and colour of a metal", "method": {"name": "r²SCAN", "program": "dft", "known_error": "In our tests on 21 metals, its reflectance near 633 nm missed the measured one by 4 percentage points in the median, but by 19 to 28 in copper, TiN and AuAl₂, and in an earlier test by 38 in VN."}, "notes": ["The spectrum is that of independent particles, without local fields or spin–orbit coupling. The free electrons' damping isn't calculated, but taken as 0.1 eV. The transitions between bands are smeared by 0.1 eV, and their lifetimes, which would smooth peaks and dips, are left out.", "A reflectance is a flat surface's at normal incidence, and the colour is that of its mirror reflection in daylight. They and ε are means over polarisations. The film is free-standing and has that mean ε, and the sunlight is AM1.5G. The sphere is far smaller than the wavelength, and a value for a range is a mean over photon energy.", "The lowest plasmon is taken as the first energy at which ε₁ rises through zero with an ε₂ under 2, or under 5 if that zero is sharp. The strongest peak of energy loss can lie far higher. Over 8 eV ε₁ often grazes zero, so the plasmon can be many eV wide, and another zero could have counted. Its energy hasn't been tested against measurement."], "structure": {"cell": {"a": 3.117, "b": 7.079, "c": 8.476}, "sites": [["Ca", "2a", 0, 0, 0], ["Mo", "4j", 0.5, 0, 0.3416], ["B", "4h", 0, 0.1575, 0.5], ["B", "8l", 0, 0.2382, 0.3052]], "relaxed_in": "r²SCAN", "starting_structure": "a calculated one from the Alexandria database"}, "values": {"unscreened_plasma_energy_of_free_electrons_eV": 4.95, "least_unscreened_plasma_energy_over_polarisations_eV": 4.62, "polarisation_of_plasmon_and_onset": "along b", "lowest_plasmon_eV": 20.52, "interband_onset_eV": null, "reflectance_percent": {"450 nm": 42, "550 nm": 46, "633 nm": 50, "650 nm": 50}, "permittivity_at_633_nm": {"ε1": -1.5, "ε2": 15}, "interband_ε2": {"0.5 eV": 52, "0.75 eV": 31, "1 eV": 26, "1.25 eV": 22, "1.5 eV": 15, "2 eV": 14, "3 eV": 11, "5 eV": 10}, "plasmonic_quality_−ε1/ε2_at_633_nm": 0.1, "colour_CIELAB": {"L*": 74, "a*": 2, "b*": 5, "C*": 5}, "sunlight_absorbed_by_an_opaque_piece_percent": 44, "daylight_through_a_10_nm_film_percent": 33, "width_of_hyperbolic_range_eV": 0.0, "absorption_of_a_small_sphere_in_water_um2_per_um3": {"400 to 700 nm": 18, "700 to 1350 nm": 7.3}, "mean_interband_ε2_from_800_to_2500_nm": 27}, "ground_state": {"method": "r²SCAN", "program": "dft", "energy_above_hull_meV_per_atom": 77, "magnetic_order": "none"}, "notes_on_the_results": {"notes": ["The free electrons' plasma energy is 4.95 eV (4.6 along a, 5.4 along b and 4.9 along c). The plasmon is given for light polarised along b, where the crystal conducts best. That polarisation's ε₁ first rises through zero at 1.64 eV, but with an ε₂ of 19 that is too damped to count as a plasmon. The lowest zero that is sharp, or has little loss, is the plasmon at 20.52 eV.", "Up to 8 eV, the mean ε₂ of the transitions between bands has a local peak of 11 at 4.6 eV. For light polarised along b, the ε₂ of the transitions between bands is already over 1 at 0.3 eV, the lowest energy that is looked at, so no onset is given. A clear window, in which it stays under 1 just above the plasmon, is looked for only where the plasmon lies under 5 eV.", "At 633 nm, by axis, ε is −0.69 + 12i along a, −6.1 + 22i along b and 2.3 + 12i along c. Depending on the polarisation, it reflects 46% along a, 61% along b and 42% along c, a contrast of 19 points.", "The absorption of a small sphere of it in water has no strong, clear peak between 0.5 and 5 eV, but rises to 46 μm² per μm³ by 5 eV. The sphere's plasmon needs ε₁ near −3.5 and a small ε₂.", "From 1.81 eV to 2.73 eV, ε₁ is negative for one polarisation and positive for another, and that is the widest of several such stretches. But to count as hyperbolic it has to be larger in size than ε₂ in both, and no such range is 0.05 eV wide. Within that stretch it comes nearest at 2.16 eV, where ε is 0.99 + 10i along a, −6.2 + 16i along b and 4.5 + 14i along c."]}, "run_times": {"this_property": ["r²SCAN single point with independent-particle optics (9 atoms, 640 k-points, 160-point k-mesh for the optics, 76 bands, k·p interpolation between the k-points): 49 s on 4 vCPUs (AMD EPYC)."]}}